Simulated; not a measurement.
{"title": "Diffusion of Sc through Os, by vacancies", "series": ["Guests in Os, on the host's site", "Sc in elemental metals, on the host's site"], "method": "Plane-wave PAW DFT in our DFT code, in a neutral periodic cell of the ideal crystal, of fixed size, at 0 K, with no zero-point energy or spin–orbit coupling. The learned potential PET-OMat-S 1.0 proposed starting structures, and gives none of the values. r²SCAN relaxed them with quicker settings: a 3×3×2 k-mesh, a smearing of 0.2 eV, coarser grids, larger cores for a host's late metals, and plane waves that fade out around 390 eV. r²SCAN's energies are single points at those structures, on a 6×6×5 mesh (interpolated from a coarser one) with that cutoff at 570 eV and a search for lower electronic and magnetic states, and are extrapolated from a smearing of 0.1 eV to none. PBEsol, RPBE and optB86b-vdW gave single points on the coarse mesh, with spin only where r²SCAN has moments and with those structures stretched to each one's own lattice, and take r²SCAN's correction for the mesh.", "search": "The potential found 7 forms and tried 32 paths between them. r²SCAN then made 8 relaxations, screened the saddles that could matter by single points, and made 7 climbing-image elastic bands, from bent starts. No saddle's vibrations were calculated. The search allows one vacancy, within 4.9 Å of the guest, and at most one host atom on a wrong site, so it leaves out clusters of vacancies. This is diffusion through the perfect lattice, while in a real film grain boundaries are often much faster.", "definitions": "The migration barrier is the highest saddle of the lowest path found on which the guest can travel without end, over the defect's lowest form. The pair has to travel as a whole, so the vacancy must also get round the guest, or leave it and come back. A binding energy is positive where the two attract. The activation energies are the highest saddle over the lone guest on its site, with and without the cost of making the vacancy, and hold at low temperature while few guests are paired. But where a vacancy costs less than the binding energy, most guests on these sites are paired in equilibrium, so the one with equilibrium vacancies counts from the pair, and equals the migration barrier. Clusters aren't allowed for. A guest that prefers another sort of site has to pay that difference too. A removed host atom joins the host. A relaxation volume is by how much the defect would swell the crystal at a fixed shape (which the bulk modulus also assumes), and directions are on the conventional cell's three axes.", "known_errors": "Against measurements, the main method's activation energies were 7% off on average (0.23 eV, and at worst 32% too low, for Pt in Pt) for self-diffusion in 9 metals, and 6% off on average (0.22 eV, and at worst 17% too high, for Al in Zr) for 14 solutes in Ni, W, Ti and Zr. Differences between guests in one host were off by 0.28 eV, which is 74% of their mean size, and 10 of the 11 over 0.3 eV had the right sign. That misses our mark for the differences. The barrier wasn't checked apart from the other terms. In tests, a final mesh 1.6 times as dense moved 9 barriers by 0.01 eV on average (0.4% of their size, and 0.03 eV at most), and 21 vacancies' formation energies by 0.03 eV on average (1.4% of their size, and 0.13 eV at most). Cells of twice the size moved 14 barriers by 0.09 eV on average (3.0% of their size, and 0.39 eV at most), and 12 vacancies' formation energies by 0.07 eV on average (2.3% of their size, and 0.29 eV at most). VASP in our DFT code's place moved 7 barriers by 0.01 eV on average (0.3% of their size, and 0.02 eV at most), and 4 vacancies' formation energies by 0.01 eV on average (0.3% of their size, and 0.02 eV at most). The search can miss a lower path or form. Of 53 routes that a test searched again, twice as hard and with other potentials, 4 ended with a saddle or a resting form over 0.1 eV lower, and 2 with one that much higher, by up to 23% of the barrier. Binding energies are less sure in proportion. The denser mesh moved 7 of them by 0.03 eV on average (9% of their size, and 0.06 eV at most), and the larger cells moved 10 by 0.04 eV (10%, and 0.14 eV at most).", "host": {"name": "Os", "structure": "hexagonal close-packed", "space_group": "P6_3/mmc (194)", "r²SCAN lattice constants, Å": [2.738, 2.738, 4.318], "r²SCAN bulk modulus, GPa": 427, "supercell": "96 sites, at least 10.95 Å from their images"}, "values": {"migration barrier, eV": {"r²SCAN": 3.14, "PBEsol": 3.18, "RPBE": 2.91, "optB86b-vdW": 3.01}, "vacancy's formation energy, eV": {"r²SCAN": 3.27, "PBEsol": 3.48, "RPBE": 3.08, "optB86b-vdW": 3.31}, "activation energy with equilibrium vacancies, eV": {"r²SCAN": 6.02, "PBEsol": 6.27, "RPBE": 5.61, "optB86b-vdW": 5.98}, "binding energy of the lowest pair, eV": {"r²SCAN": 0.39, "PBEsol": 0.38, "RPBE": 0.37, "optB86b-vdW": 0.34}, "activation energy at a fixed concentration of vacancies, eV": {"r²SCAN": 2.75, "PBEsol": 2.79, "RPBE": 2.54, "optB86b-vdW": 2.67}, "r²SCAN binding energy of a pair 4.71 Å apart, partly with the quicker settings, eV": -0.02, "the path's highest hop that moves the guest": {"in which": "the guest moves 2.32 Å", "its top over the lowest pair, eV": {"r²SCAN": 1.11, "PBEsol": 1.11, "RPBE": 1.04, "optB86b-vdW": 1.11}}, "directions": "That barrier is for travel within the (0 0 1) plane or any equivalent. A vacancy that goes further than 4.9 Å from the guest wasn't tried, and might open more directions at that barrier.", "migration barrier in all three dimensions (an upper bound), eV": {"r²SCAN": 3.24, "PBEsol": 3.29, "RPBE": 3.02, "optB86b-vdW": 3.1}, "agreement": "r²SCAN, PBEsol, RPBE and optB86b-vdW put the migration barrier from 2.91 to 3.18 eV, a spread of 9% of r²SCAN's value."}, "rates": {"about": "Each is log₁₀ of a rate in s⁻¹, as ν exp(−E/kT) with that functional's energy. ν is 3.3 THz, the frequency in a sine-shaped well of the limiting hop's r²SCAN height, length and mass. That leaves out the entropy and the number of equivalent hops, which can add two or more decades, and an error of 0.1 eV is 0.75 decades at 400 °C.", "one pair's passages over the highest saddle": {"100 °C": {"r²SCAN": -29.9, "PBEsol": -30.4, "RPBE": -26.8, "optB86b-vdW": -28.1}, "400 °C": {"r²SCAN": -11.0, "PBEsol": -11.3, "RPBE": -9.3, "optB86b-vdW": -10.0}, "800 °C": {"r²SCAN": -2.2, "PBEsol": -2.4, "RPBE": -1.2, "optB86b-vdW": -1.6}}, "one guest atom's, with equilibrium vacancies": {"100 °C": {"r²SCAN": -68.8, "PBEsol": -72.2, "RPBE": -63.3, "optB86b-vdW": -68.2}, "400 °C": {"r²SCAN": -32.6, "PBEsol": -34.4, "RPBE": -29.5, "optB86b-vdW": -32.2}, "800 °C": {"r²SCAN": -15.8, "PBEsol": -16.9, "RPBE": -13.8, "optB86b-vdW": -15.6}}}, "the lowest form, in r²SCAN": {"form": "The guest is on a site of Os, 0.22 Å from its centre. Empty site: Os (2.5 Å from the guest).", "guest's nearest atoms' distances, Å": {"Os": [2.67, 2.67, 2.7, 2.7, 2.78, 2.78, 2.8, 2.87, 2.87, 2.88, 2.88]}, "guest's Bader charge, e": 1.56, "guest's Bader volume, Å³": 9.0, "guest's moment, μB": 0.0, "relaxation volume, Å³": 0.2, "atoms around the guest (x y z from it, Å)": "Os -0.14 1.70 2.06; Os -1.54 -0.73 2.06; Os 1.31 -2.35 -0.21; Os 2.69 0.04 -0.21; Os 1.29 2.46 -0.17; Os -1.49 -2.34 -0.16; Os 1.28 -0.74 -2.38; Os -0.11 1.64 -2.36; Os -1.48 -0.73 -2.36; Os -2.88 0.07 -0.18; Os -1.50 2.46 -0.18"}, "the highest saddle, in r²SCAN": {"on a hop in which": "an atom of Os moves 2.65 Å", "that atom's nearest atoms' distances, Å": {"Os": [2.43, 2.46, 2.46, 2.55, 2.84, 2.84, 2.85, 2.86]}, "guest's nearest atoms' distances, Å": {"Os": [2.68, 2.68, 2.71, 2.73, 2.74, 2.74, 2.83, 2.83, 2.87, 2.89, 2.93]}, "guest's Bader charge, e": 1.54, "guest's Bader volume, Å³": 9.0, "guest's moment, μB": 0.0, "relaxation volume, Å³": 3.5, "atoms around the guest (x y z from it, Å)": "Os 1.18 -0.84 -2.25; Os 1.18 -0.84 2.25; Os 1.14 -2.46 0.00; Os 1.16 2.47 0.00; Os -0.23 1.62 2.21; Os -0.23 1.62 -2.21; Os -1.60 -0.78 -2.20; Os -1.60 -0.78 2.20; Os -1.60 -2.38 0.00; Os -1.62 2.39 0.00; Os -2.93 0.01 0.00"}, "path": {"about": "Energies here are r²SCAN's with the quicker settings, over form A, which is the lowest with the final ones. These hops can be repeated without end, and each round advances the guest by 2.37 Å along [1 -1 0] on average.", "forms": {"A": {"energy, eV": 0.0, "form": "The guest is on a site of Os, 0.22 Å from its centre. Empty site: Os (2.5 Å from the guest)."}, "B": {"energy, eV": 0.15, "form": "The guest is on a site of Os, 0.21 Å from its centre. Empty site: Os (2.5 Å from the guest)."}, "C": {"energy, eV": 0.44, "form": "The guest is on a site of Os, 0.01 Å from its centre. Empty site: Os (4.7 Å from the guest)."}, "D": {"energy, eV": 0.44, "form": "The guest is on a site of Os, 0.0 Å from its centre. Empty site: Os (4.7 Å from the guest)."}}, "hops": [{"from": "B", "to": "C", "in which": "an atom of Os moves 2.65 Å", "top, eV": 3.21}, {"from": "C", "to": "B", "in which": "an atom of Os moves 2.65 Å", "top, eV": 3.21}, {"from": "B", "to": "D", "in which": "an atom of Os moves 2.68 Å", "top, eV": 3.12}, {"from": "D", "to": "B", "in which": "an atom of Os moves 2.68 Å", "top, eV": 3.12}, {"from": "B", "to": "B", "in which": "the guest moves 2.32 Å", "top, eV": 1.17}]}, "run_times": ["r²SCAN relaxation of the perfect supercell, in our DFT code (96 atoms): 90 s on 16 vCPUs (AMD EPYC).", "r²SCAN single points at the full cutoff, on the fine mesh with a search for lower electronic states, and on the coarse mesh, in our DFT code, 2 runs (95 to 96 atoms): 1,422 to 1,762 s each on 16 vCPUs (AMD EPYC).", "single points in PBEsol, RPBE, optB86b-vdW, in our DFT code, 2 runs (95 to 96 atoms): 238 to 382 s each on 8 vCPUs (AMD EPYC).", "relaxations of a reference crystal or molecule in each functional, in our DFT code, 4 runs (2 atoms): 12 to 34 s each on 8 vCPUs (AMD EPYC).", "a search for forms and paths with the learned potential PET-OMat-S 1.0, which only proposes structures (95 atoms): 126 s on 8 vCPUs (Intel Xeon).", "a stretch of the search for the lowest path, which is many r²SCAN relaxations and elastic bands, in our DFT code (95 atoms): 131 s on one H100.", "r²SCAN single points at the full cutoff, on the fine mesh with a search for lower electronic states, and on the coarse mesh, in our DFT code, 6 runs (95 to 96 atoms): 40 to 66 s each on one H100.", "single points in PBEsol, RPBE, optB86b-vdW, in our DFT code, 2 runs (95 to 96 atoms): 20 to 69 s each on one H100.", "a search for single sites' forms with the learned potential PET-OMat-S 1.0, which only proposes structures, 2 runs (95 to 96 atoms): 39 to 122 s each on 4 vCPUs (AMD EPYC).", "r²SCAN relaxations of one site, in our DFT code, 2 runs (95 to 96 atoms): 135 to 145 s each on 8 vCPUs (AMD EPYC, AMD EPYC 9755)."]}